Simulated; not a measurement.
{"formula": "PaPtCu", "space_group": "P6_3/mmc", "property": "optical response and colour of a metal", "method": {"name": "r²SCAN", "program": "dft", "known_error": "In our tests on 21 metals, its reflectance near 633 nm missed the measured one by 4 percentage points in the median, but by 19 to 28 in copper, TiN and AuAl₂, and in an earlier test by 38 in VN."}, "notes": ["The spectrum is that of independent particles, without local fields or spin–orbit coupling. The free electrons' damping isn't calculated, but taken as 0.1 eV. The transitions between bands are smeared by 0.1 eV, and their lifetimes, which would smooth peaks and dips, are left out.", "A reflectance is a flat surface's at normal incidence, and the colour is that of its mirror reflection in daylight. They and ε are means over polarisations. The film is free-standing and has that mean ε, and the sunlight is AM1.5G. The sphere is far smaller than the wavelength, and a value for a range is a mean over photon energy. The dip is the lowest clear local minimum from 390 to 750 nm, and its place is only rough.", "r²SCAN puts the filled d bands of Cu too high, so any transitions from them begin too low, in a true metal by some tenths of an eV. Correlation, which makes the electrons of a narrow f band heavier, is left out, so the real plasma energies are probably lower. r²SCAN misplaces the f levels of Pa, so the transitions from or to them are unreliable.", "The lowest plasmon is taken as the first energy at which ε₁ rises through zero with an ε₂ under 2, or under 5 if that zero is sharp. The strongest peak of energy loss can lie far higher. Over 8 eV ε₁ often grazes zero, so the plasmon can be many eV wide, and another zero could have counted. Its energy hasn't been tested against measurement.", "The remaining notes are on the crystal's structure and ground state.", "Few compounds of Pa have been made, so a missing competing phase is likelier than usual.", "DFT can miss strong correlation in the 5f bands of protactinium, so the real states at the Fermi level may be quite different."], "values": {"unscreened_plasma_energy_of_free_electrons_eV": 3.33, "least_unscreened_plasma_energy_over_polarisations_eV": 2.9, "polarisation_of_plasmon_and_onset": "along c", "lowest_plasmon_eV": 13.58, "interband_onset_eV": null, "reflectance_percent": {"450 nm": 52, "550 nm": 49, "633 nm": 55, "650 nm": 55}, "permittivity_at_633_nm": {"ε1": 4.8, "ε2": 20}, "dip_in_reflectance": {"wavelength_nm": 530, "reflectance_percent": 48}, "interband_ε2": {"0.5 eV": 29, "0.75 eV": 34, "1 eV": 39, "1.25 eV": 38, "1.5 eV": 28, "2 eV": 19, "3 eV": 21, "5 eV": 11}, "colour_CIELAB": {"L*": 76, "a*": 5, "b*": -2, "C*": 5}, "sunlight_absorbed_by_an_opaque_piece_percent": 44, "daylight_through_a_10_nm_film_percent": 21, "width_of_hyperbolic_range_eV": 0.0, "absorption_of_a_small_sphere_in_water_um2_per_um3": {"400 to 700 nm": 11, "700 to 1350 nm": 4.0}, "mean_interband_ε2_from_800_to_2500_nm": 35}, "structure": {"cell": {"a": 4.448, "c": 6.375}, "sites": [["Pa", "2a", 0, 0, 0], ["Pt", "2c", "1/3", "2/3", 0.25], ["Cu", "2d", "1/3", "2/3", 0.75]], "relaxed_in": "r²SCAN", "starting_structure": "a calculated one from the Open Quantum Materials Database"}, "ground_state": {"method": "r²SCAN", "program": "dft", "energy_above_hull_meV_per_atom": 2, "magnetic_order": "none"}, "notes_on_the_results": {"notes": ["The free electrons' plasma energy is 3.33 eV (2.9 across c and 4.0 along c). The plasmon is given for light polarised along c, where the crystal conducts best. That polarisation's ε₁ first rises through zero at 0.72 eV, but with an ε₂ of 33 that is too damped to count as a plasmon. The lowest zero that is sharp, or has little loss, is the plasmon at 13.58 eV.", "Up to 8 eV, the mean ε₂ of the transitions between bands has local peaks of 38 at 1.0 eV and 15 at 4.6 eV. For light polarised along c, the ε₂ of the transitions between bands is already over 1 at 0.3 eV, the lowest energy that is looked at, so no onset is given. A clear window, in which it stays under 1 just above the plasmon, is looked for only where the plasmon lies under 5 eV.", "At 633 nm, by axis, ε is −3.3 + 18i across c and 21 + 24i along c. Depending on the polarisation, it reflects 56% across c and 52% along c, a contrast of 3 points by the unrounded values.", "The absorption of a small sphere of it in water has no strong, clear peak between 0.5 and 5 eV, but rises to 48 μm² per μm³ by 5 eV. The sphere's plasmon needs ε₁ near −3.5 and a small ε₂.", "From 3.43 eV to 4.26 eV, ε₁ is negative for one polarisation and positive for another, and that is the widest of several such stretches. But to count as hyperbolic it has to be larger in size than ε₂ in both, and no such range is 0.05 eV wide. Within that stretch it comes nearest at 3.88 eV, where ε is 4.0 + 12i across c and −2.0 + 14i along c."]}, "run_times": {"this_property": ["r²SCAN single point with independent-particle optics (6 atoms, 700 k-points, 118 bands, k·p interpolation between the k-points): 2.4 min on 4 vCPUs (Intel Xeon)."]}}